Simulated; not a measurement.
{"formula": "CsGdHgSe3", "space_group": "Cmcm", "property": "the gap and the moments in HISS, a hybrid with two range separations", "method": {"name": "a middle-range hybrid, starting from the crystal as relaxed in r²SCAN+rVV10", "program": "dft", "run_in": "HISS", "in_general": "HISS has exact exchange only at middle range (Lucero et al., 2012). Spin–orbit coupling and zero-point motion are left out. Allowing for those, in our tests it usually beat HSE06 in main-group semiconductors above 1.5 eV (tetrahedral ones mostly within 0.3), copper and silver halides, and wide-gap ionic crystals, though there it stays too narrow. Narrower gaps were too wide, and transition-metal oxides' by up to 3 eV. The DFT code gives the levels and the moments, and our own scripts find the band edges among them.", "caveats": ["The authors of HISS fitted its three parameters partly to the band gaps of a small set of solids, and this crystal may have been among them."]}, "notes": ["The DFT code calculated the crystal as relaxed in r²SCAN+rVV10, with no atom moved and in its magnetic order, in HISS, which has exact exchange only at middle range, on PBE: at most 36%, where two electrons are 0.8 Å apart, and none where they meet or are far apart."], "structure": {"cell": {"a": 4.27, "b": 15.812, "c": 11.096}, "sites": [["Cs", "4c", 0, 0.2564, 0.25], ["Gd", "4a", 0, 0, 0], ["Hg", "4c", 0, 0.5479, 0.25], ["Se", "4c", 0, 0.9395, 0.25], ["Se", "8f", 0, 0.3768, 0.5421]], "relaxed_in": "r²SCAN+rVV10", "starting_structure": "a measured one from the Crystallography Open Database"}, "values": {"band_gap_by_HISS_in_eV": 2.7, "excess_of_the_least_direct_gap_over_the_band_gap_by_HISS_in_eV": 0}, "notes_on_the_results": {"notes": ["Band gap (HISS): 2.70 eV, direct. That is in the zone of the magnetic cell, which is twice as large as the crystal's primitive cell and folds its bands. r²SCAN+rVV10's own gap is 1.85 eV, and direct.", "Moments in HISS: Gd 7.01 (6.99 before) μB, with a net moment of 0.00 μB per formula unit."]}, "run_times": {"this_calculation": ["HISS single point with band energies (24 atoms, 12 k-points, bands at 6 k-points, spin-polarised): 15 min on 32 vCPUs (Intel Xeon)."]}}